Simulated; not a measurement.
{"formula": "Rb4RhO4", "space_group": "I4/m", "property": "magnetic ordering temperature, exchange couplings and magnons", "method": {"name": "r²SCAN fit to collinear orders' energies, with a classical Monte Carlo", "program": "The DFT code and UppASD 6.0.2", "known_error": "On insulators in our tests, it came within a quarter of the measured ordering temperature for 8 of 17, and was mostly too high."}, "notes": ["The couplings are from the energies of collinear orders, with the relaxed crystal held. 12 runs were made, in cells of up to 36 atoms. The k-meshes have 12 to 27 points.", "The Curie–Weiss temperature is much rougher than an ordering temperature, and can have the wrong sign where couplings compete.", "A coupling's neighbours are the number of such pairs that an atom of its first site has, on average.", "With the same couplings, quantum spins S would have mean-field and Curie–Weiss temperatures (S + 1)/S times as large as these classical ones.", "The remaining notes are on the crystal's structure and ground state.", "r²SCAN can choose the wrong magnetic order, or give one to a crystal that really has none."], "caution": "Some of these results are doubtful; see the notes after them.", "structure": {"cell": {"a": 10.026, "c": 4.225}, "sites": [["Rb", "8h", 0.2474, 0.4027, 0], ["Rh", "2a", 0, 0, 0], ["O", "8h", 0.0769, 0.1751, 0]], "relaxed_in": "r²SCAN", "starting_structure": "a calculated one, made by putting other elements into a structure from the Materials Project or the Crystallography Open Database and relaxing it with the learned potential PET-OMat"}, "values": {"neel_temperature_K": null, "mean_field_temperature_K": 42, "curie_weiss_temperature_K": -42, "model_keeps_the_order": true, "magnon_bandwidth_meV": 7.2, "fastest_magnon_speed_km_per_s": 4.6, "mean_spins_with_what_they_induce_μB": {"Rh": 3.0}, "chief_couplings": [{"pair": "Rh–Rh", "distance_Å": 4.22, "neighbours": 2, "spins": "opposed", "J_meV": -5.47}, {"pair": "Rh–Rh", "distance_Å": 7.4, "neighbours": 8, "spins": "half opposed", "J_meV": 0.02}, {"pair": "Rh–Rh", "distance_Å": 8.45, "neighbours": 2, "spins": "parallel", "J_meV": -0.04}]}, "ground_state": {"method": "r²SCAN", "program": "dft", "energy_above_hull_meV_per_atom": 0, "magnetic_order": "antiferromagnetic"}, "notes_on_the_results": {"notes": ["They are fitted to E = −Σ J e·e over pairs of unit vectors, so a positive J favours parallel spins. There are 3 couplings, out to 8.4 Å, which take in those of longer bonds. The fit misses the energies by 0.00 meV per spin, where those energies span 11 meV per spin.", "All of one atom's couplings add up to: Rh +10.9 meV. In such a sum each counts as positive where it favours this order. In the model, parallel spins lie 11 meV per spin above this order, with the structure held.", "In the model this order is stable against every small turn, so no spiral, canting or other order lies lower.", "In a classical Monte Carlo (UppASD) it orders at 1.4 K, against 42 K in mean field. Its couplings of over a twentieth of the strongest join the spins only into chains. The Monte Carlo's figure then rests on what little holds the order together, and on the shape of the sample that was simulated, so it isn't given as a value. Whether and where the real crystal orders would also depend on quantum fluctuations and on the anisotropy, which is left out.", "The magnons are from linear spin-wave theory without anisotropy. The long waves' speed in the slowest direction couldn't be settled.", "The remaining notes are on the crystal's structure and ground state.", "Without a U, the gap in r²SCAN of a compound with moments on an open d shell can be several times too narrow.", "The ground state leaves out spin–orbit coupling, which is strong on Rh, and can change or remove the moments, and with them the order and any gap."]}, "run_times": {"this_property": ["r²SCAN single point, 10 runs (spin-polarised): from 8 s (18 atoms, 3×3×3 k-mesh) to 32 s (36 atoms, 18 k-points) on 16 vCPUs (Intel Xeon), summing to 3.2 min.", "r²SCAN single point, 2 runs (18 atoms, 24 k-points, spin-polarised): 14 to 15 s each on 4 vCPUs (Intel Xeon).", "UppASD, classical Heisenberg Monte Carlo temperature scan with the model's ground state and spin waves (2 spins and 12 couplings per cell, supercells of some thousands of spins): 30 s on 16 vCPUs (AMD EPYC).", "Together these used 62 vCPU-minutes."]}}